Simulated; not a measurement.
{"formula": "BaNiAs", "space_group": "Pnma", "property": "relaxed structure and formation energy", "method": {"name": "r²SCAN+rVV10", "program": "dft"}, "notes": ["A learned potential took the relaxation's first steps, and DFT finished it. No distortion of lower symmetry was looked for, except any that an order of spins or orbitals brings, so the crystal may be unstable against one.", "The hull is built from a list of measured and predicted phases of these elements, in the same method. Most of those were relaxed by a learned potential and then loosely by DFT, which in a few left the potential's cell as it was.", "In our tests the cohesive energies of 22 transition metals missed by 0.4 eV per atom on average, and a compound carries its elements' errors in proportion.", "The states at the Fermi level are averaged over about 0.1 eV.", "The formation energy is relative to bcc Ba, ferromagnetic fcc Ni and grey As."], "values": {"formation_energy_eV_per_atom": -0.844, "energy_above_hull_meV_per_atom": 60, "cohesive_energy_eV_per_atom": 4.24, "band_gap_eV": 0.0, "states_at_fermi_level_per_eV_per_atom": 0.8, "unenhanced_sommerfeld_coefficient_mJ_per_K2_per_mol_of_atoms": 1.88, "density_g_per_cm3": 6.01, "volume_Å3_per_atom": 24.94, "magnetic_order": "none", "dimensions_of_bonding": 3, "is_polar": false, "nearest_neighbours_Å": {"Ni–As": 2.31, "Ba–Ni": 3.09}, "neighbours": {"Ba": "4 Ni (1 at 3.09, 2 at 3.43 and 1 at 3.63 Å), 6 As at 3.30 to 3.60 Å and 2 Ba at 3.94 Å [BaAs₆ octahedron, angles 66 to 104°]", "Ni": "3 As (2 at 2.31 and 1 at 2.35 Å), 2 Ni at 2.55 Å and 4 Ba (1 at 3.09, 2 at 3.43 and 1 at 3.63 Å)", "As": "3 Ni (2 at 2.31 and 1 at 2.35 Å) and 6 Ba at 3.30 to 3.60 Å"}, "lowest_mixture_of_other_formulas": [{"formula": "Ba5As4", "space_group": "Cmce", "share_of_atoms": 0.571, "formation_energy_eV_per_atom": -1.375, "structure_is_by_analogy": true}, {"formula": "BaNi9As5", "space_group": "P6_3/mmc", "share_of_atoms": 0.238, "formation_energy_eV_per_atom": -0.496, "structure_is_from": "the Materials Project"}, {"formula": "Ni", "share_of_atoms": 0.191}], "energy_above_that_mixture_meV_per_atom": 60}, "structure": {"cell": {"a": 7.671, "b": 4.112, "c": 9.488}, "sites": [["Ba", "4c", 0.0148, 0.25, 0.2027], ["Ni", "4c", 0.404, 0.25, 0.9844], ["As", "4c", 0.2072, 0.25, 0.5489]], "relaxed_in": "r²SCAN+rVV10", "before_relaxation": {"source": "a calculated one from the Alexandria database", "space_group": "Pnma", "cell": {"a": 7.769, "b": 4.172, "c": 9.615}, "sites": [["Ba", "4c", 0.0161, 0.25, 0.2017], ["Ni", "4c", 0.4029, 0.25, 0.9834], ["As", "4c", 0.206, 0.25, 0.5494]]}}, "notes_on_the_results": {"notes": ["Through its 6 As, Ba shares faces with 2 Ba and 1 Ni, edges with 6 Ba and 3 Ni, and corners with 12 Ba (Ba–As–Ba 112 to 144°) and 9 Ni. Through its 3 As, Ni shares a face with 1 Ba, edges with 3 Ba and 2 Ni, and corners with 9 Ba and 2 Ni (Ni–As–Ni 126°).", "Another structure of this formula, one built by analogy with a form of BaPtAs, in space group P2_13, lies 17 meV per atom below the crystal. That structure has a formation energy of −0.860 eV per atom and 22.9 Å³ per atom, and is listed with 12 atoms in its primitive cell. On its own mesh of k-points, that structure's gap is zero in r²SCAN+rVV10.", "No lower state came from starting with parallel or opposed spins."], "on_the_method": {"known_error": "On compounds with a large volume per atom in our tests, it missed measured formation enthalpies by 0.06 eV per atom and volumes by 1.7% on average. Its competing phases and elements may have used any of our builds. Put on one zero, their energies agreed within 0.13 meV per atom in nine of ten, but about one magnetic run in fifty ended in another state."}}, "run_times": {"relaxation_and_ground_state": ["The learned potential PET-OMat, first guess at the structure, which DFT may not use (12 atoms): 15 s on 4 vCPUs (AMD EPYC).", "r²SCAN+rVV10 single point, 4 runs (12 atoms): from 22 s (120 k-points, light settings) to 33 s (36 k-points, spin-polarised) on 4 vCPUs (Intel Xeon), summing to 1.7 min.", "r²SCAN+rVV10 single point, 9 runs: from 10 s (12 atoms, 120 k-points, spin-polarised, light settings) to 54 s (24 atoms, 72 k-points, spin-polarised, light settings) on 16 vCPUs, summing to 3.1 min.", "r²SCAN+rVV10 relaxation (12 atoms, 126 k-points, 5 steps): 16 s on 16 vCPUs (Intel Xeon).", "r²SCAN+rVV10 single point with band energies (12 atoms, 168 k-points, bands at 156 k-points): 15 s on 16 vCPUs (AMD EPYC).", "Together these used 66 vCPU-minutes."]}}